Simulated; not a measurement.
{"formula": "ZrCo3B2", "space_group": "R-3m", "property": "plasma frequency and Fermi velocity", "method": {"name": "r²SCAN", "program": "The DFT code and BoltzTraP2 26.3.1", "known_error": "In our tests on 28 metals, its plasma frequencies missed the measured ones by 13% in the median and were mostly too high, most of all in the magnets Fe and FeSn, at 1.7 and 2.6 times the measured."}, "notes": ["BoltzTraP2 interpolated the bands from 155 irreducible k-points. The sums over the Fermi surface are at 300 K, without spin–orbit coupling. The plasma frequency is Drude's, unscreened. All electrons are taken to have one mean free path λ, which isn't calculated. Correlations that make electrons heavier are left out.", "The remaining notes are on the crystal's structure and ground state.", "A measured crystal that otherwise matches it is reported with a distortion to a lower symmetry, which the calculated one lacks.", "r²SCAN puts the magnetic metals Cr, Fe and Co too low in energy beside many of their compounds, so one that has been made can seem unstable, most of all where that element is among its competing phases."], "values": {"plasma_frequency_eV": 3.16, "rms_fermi_velocity_1e5_m_per_s": 3.27, "resistivity_times_mean_free_path_1e-16_ohm_m2": 17.5, "lowest_plasma_frequency_eV": 2.31, "highest_plasma_frequency_eV": 4.4, "resistivity_times_mean_free_path_along_best_axis_1e-16_ohm_m2": 9.37, "resistivity_times_mean_free_path_along_worst_axis_1e-16_ohm_m2": 31.0}, "structure": {"cell": {"a": 8.343, "c": 8.998}, "sites": [["Zr", "3a", 0, 0, 0], ["Zr", "6c", 0, 0, 0.3298], ["Co", "9d", 0.5, 0, 0.5], ["Co", "18h", 0.1659, 0.8341, 0.5274], ["B", "18f", 0.3746, 0, 0]], "relaxed_in": "r²SCAN", "starting_structure": "a measured one from the Crystallography Open Database"}, "ground_state": {"method": "r²SCAN", "program": "dft", "energy_above_hull_meV_per_atom": 47, "magnetic_order": "none"}, "notes_on_the_results": {"notes": ["The plasma frequency is 2.31 eV in the ab plane and 4.40 along c, with a root mean square of 3.16.", "The resistivity times λ is 31.0 × 10⁻¹⁶ Ω m² in the ab plane and 9.37 along c, with a harmonic mean of 17.5.", "The remaining notes are on the crystal's structure and ground state.", "The crystal's relaxation began in space group R-3 with 18 atoms in the primitive cell, and ended within 0.03 Å of the higher symmetry of space group R-3m."]}, "run_times": {"this_property": ["r²SCAN single point with band energies, 3 runs (18 atoms, 250 k-points): from 10 s (bands at 60 k-points) to 22 s (bands at 320 k-points) on 16 vCPUs (AMD EPYC), summing to 46 s.", "BoltzTraP2, band interpolation and Boltzmann transport, 2 runs (18 atoms, 7 bands): 5 s (60 irreducible k-points) and 6 s (155 irreducible k-points) on 4 vCPUs (Intel Xeon).", "Together these used 13 vCPU-minutes."]}}